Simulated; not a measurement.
{"formula": "HfAlB4", "space_group": "Immm", "property": "optical response and colour of a metal", "method": {"name": "r²SCAN", "program": "dft", "known_error": "In our tests on 21 metals, its reflectance near 633 nm missed the measured one by 4 percentage points in the median, but by 19 to 28 in copper, TiN and AuAl₂, and in an earlier test by 38 in VN."}, "notes": ["The spectrum is that of independent particles, without local fields or spin–orbit coupling. The free electrons' damping isn't calculated, but taken as 0.1 eV. The transitions between bands are smeared by 0.1 eV, and their lifetimes, which would smooth peaks and dips, are left out.", "A reflectance is a flat surface's at normal incidence, and the colour is that of its mirror reflection in daylight. They and ε are means over polarisations. The film is free-standing and has that mean ε, and the sunlight is AM1.5G. The sphere is far smaller than the wavelength, and a value for a range is a mean over photon energy.", "The lowest plasmon is taken as the first energy at which ε₁ rises through zero with an ε₂ under 2, or under 5 if that zero is sharp. The strongest peak of energy loss can lie far higher. Over 8 eV ε₁ often grazes zero, so the plasmon can be many eV wide, and another zero could have counted. Its energy hasn't been tested against measurement."], "structure": {"cell": {"a": 3.069, "b": 5.22, "c": 7.021}, "sites": [["Hf", "2a", 0, 0, 0], ["Al", "2c", 0.5, 0.5, 0], ["B", "8l", 0, 0.3329, 0.251]], "relaxed_in": "r²SCAN", "starting_structure": "a calculated one from the Alexandria database"}, "values": {"unscreened_plasma_energy_of_free_electrons_eV": 5.88, "least_unscreened_plasma_energy_over_polarisations_eV": 4.43, "polarisation_of_plasmon_and_onset": "along c", "lowest_plasmon_eV": 21.1, "interband_onset_eV": null, "reflectance_percent": {"450 nm": 47, "550 nm": 49, "633 nm": 49, "650 nm": 49}, "permittivity_at_633_nm": {"ε1": 3.9, "ε2": 18}, "interband_ε2": {"0.5 eV": 21, "0.75 eV": 16, "1 eV": 14, "1.25 eV": 15, "1.5 eV": 17, "2 eV": 18, "3 eV": 13, "5 eV": 12}, "colour_CIELAB": {"L*": 76, "a*": -2, "b*": 2, "C*": 3}, "sunlight_absorbed_by_an_opaque_piece_percent": 45, "daylight_through_a_10_nm_film_percent": 25, "width_of_hyperbolic_range_eV": 0.0, "absorption_of_a_small_sphere_in_water_um2_per_um3": {"400 to 700 nm": 14, "700 to 1350 nm": 7.0}, "mean_interband_ε2_from_800_to_2500_nm": 16}, "ground_state": {"method": "r²SCAN", "program": "dft", "energy_above_hull_meV_per_atom": 93, "magnetic_order": "none"}, "notes_on_the_results": {"notes": ["The free electrons' plasma energy is 5.88 eV (4.4 along a, 5.8 along b and 7.1 along c). The plasmon is given for light polarised along c, where the crystal conducts best. That polarisation's ε₁ first rises through zero at 1.68 eV, but with an ε₂ of 23 that is too damped to count as a plasmon. The lowest zero that is sharp, or has little loss, is the plasmon at 21.10 eV.", "Up to 8 eV, the mean ε₂ of the transitions between bands has local peaks of 18 at 2.0 eV and 12 at 5.0 eV. For light polarised along c, the ε₂ of the transitions between bands is already over 1 at 0.3 eV, the lowest energy that is looked at, so no onset is given. A clear window, in which it stays under 1 just above the plasmon, is looked for only where the plasmon lies under 5 eV.", "At 633 nm, by axis, ε is 7.8 + 14i along a, 3.3 + 17i along b and 0.40 + 24i along c. Depending on the polarisation, it reflects 43% along a, 48% along b and 56% along c, a contrast of 13 points.", "The absorption of a small sphere of it in water has no strong, clear peak between 0.5 and 5 eV, but rises to 36 μm² per μm³ by 5 eV. The sphere's plasmon needs ε₁ near −3.5 and a small ε₂.", "From 2.00 eV to 4.38 eV, ε₁ is negative for one polarisation and positive for another, and that is the widest of several such stretches. But to count as hyperbolic it has to be larger in size than ε₂ in both, and no such range is 0.05 eV wide. Within that stretch it comes nearest at 3.68 eV, where ε is 5.9 + 9.2i along a, 3.6 + 8.0i along b and −5.4 + 14i along c."]}, "run_times": {"this_property": ["r²SCAN single point with independent-particle optics (6 atoms, 1,152 k-points, 47 bands, k·p interpolation between the k-points): 73 s on 4 vCPUs (Intel Xeon)."]}}